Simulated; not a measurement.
{"formula": "ScHf2NbN4", "space_group": "P2/m", "property": "band gap", "method": {"name": "HSE06, without phonons or spin–orbit coupling", "program": "dft", "known_error": "In our tests HSE06 closed several narrow gaps, of up to 0.3 eV, and an optical one of 0.75 eV. A zero can also be false where the real crystal has a lower symmetry."}, "notes": ["The calculation keeps the crystal's symmetry, so it could miss a gap that needs orbitals or charges to order, or atoms to pair."], "values": {"band_gap_eV": 0.0}, "structure": {"cell": {"a": 5.47, "b": 3.173, "c": 5.522, "beta": 109.45}, "sites": [["Sc", "1a", 0, 0, 0], ["Hf", "1e", 0.5, 0.5, 0], ["Hf", "1g", 0.5, 0, 0.5], ["Nb", "1f", 0, 0.5, 0.5], ["N", "2m", 0.2557, 0, 0.7558], ["N", "2n", 0.2551, 0.5, 0.2482]], "relaxed_in": "r²SCAN", "starting_structure": "a calculated one from the Alexandria database"}, "ground_state": {"method": "r²SCAN", "program": "dft", "energy_above_hull_meV_per_atom": 74, "band_gap_eV": 0.0, "band_gap_with_spin_orbit_eV": 0.0, "magnetic_order": "none"}, "run_times": {"this_property": ["HSE06 single point with band energies (8 atoms, 150 k-points, bands at 11 k-points): 16 s on 16 vCPUs (AMD EPYC).", "HSE06 single point (8 atoms, 150 k-points): 13 s on 16 vCPUs (AMD EPYC).", "Together these used 7.7 vCPU-minutes."]}}